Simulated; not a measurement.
{"property": "XPS core-level shifts at a defect", "host": "wurtzite AlN", "formula": "AlN", "space_group": "P6_3mc", "defect": "O on a site of N next to a vacancy of Al", "symbol": "O_N–v_Al(-2)", "charge": -2, "series": ["Core-level shifts of O in wurtzite AlN", "Core-level shifts of the host's atoms around a guest on a site of N next to a vacancy of Al in wurtzite AlN"], "method": "Every value is calculated by DFT, and not measured, in the plane-wave PAW program VASP 6.6.1. The cell has 160 sites, on a lattice from r²SCAN in our DFT code, with one mean-value k-point, a cutoff of 410 eV and the PAW files Al_GW, N and O. The start is the lowest state of this charge in an earlier search of many sites, shapes and spins, in r²SCAN and HSE06. Its relaxation is in the meta-GGA r²SCAN, as a closed shell. That state's bonds, charges and core levels are used to choose at most three atoms, within 5.5 Å of the defect. On that structure, r²SCAN, the screened hybrid HSE06 and the GGA PBEsol give each one's binding energy as the difference of two total energies (ΔSCF), without and with a whole core hole. Its electron leaves the cell, the valence electrons relax, and the atoms and the other core electrons are held. The hole has no spin, and there is no spin–orbit coupling. Such an energy holds a constant of the PAW file, so only its shift is given, from a reference in the same supercell. Our own code aligns each cell with the perfect one by its far atoms' core levels, and takes out the potential of a charged defect's images, as Kumagai and Oba's point charges (Phys. Rev. B 89, 195205) in the crystal's calculated static permittivity. Bader charges are from critic2, with the smooth valence density summed in the whole density's basins, so they can differ from all-electron ones. The warm-ups start from neutral atoms' density, which in a charged cell draws a harmless warning from VASP's mixer (BRMIX).", "definitions": "A positive shift is to a higher binding energy. It's that between two peaks of one sample, with one Fermi level, in the limit of few defects. A defect that moves the Fermi level also moves all the peaks together, which isn't counted. A charged defect's own potential is counted, with no screening by free carriers or by a nearby defect of the other sign. The initial-state part is from the Kohn–Sham core level in the ground state, and the screening part is the rest, which is negative where the electrons screen the hole better than at the reference. The final state is the one that an SCF with a closed shell reached, and there are no satellites, widths or intensities. Few atoms lie beside a dilute defect, so a shift doesn't show that its peak could be seen. A small v is a vacancy.", "lab_check": "This method missed its lab check, whose mark was a mean miss of 25%. On 36 shifts of a host's atom with one or two known bonds changed, r²SCAN's mean miss was 0.63 eV, or 56% of the measured shifts' mean size (59% in HSE06 and 52% in PBEsol). Of the 34 that were measured at 0.3 eV or more, it gave 33 the right sign and 1 almost no shift, but it gave the smaller shift of Si–H in silicon the wrong sign. All are lines of O, C, Si, Ge or As, so no metal's line was checked, and none was measured at a lone defect in a bulk crystal. They are of the same bond at a surface, at an interface or in a film, where its strain, screening and charge differ. Our shift was too large in 13 of the 14 where our defect was charged (mostly O–H), and too small in 15 of the 22 where it was neutral. On 6 shifts between two forms of a guest, mostly in heavily doped or implanted samples, r²SCAN's mean miss was 2.55 eV (89%), with every sign right. Most of that miss is from two shifts in SiO₂ between forms of opposite charge, which it made about 2.5 times too large.", "known_error": "In our tests in r²SCAN, a cell about twice as large moved 35 shifts at 16 charged defects by a mean 0.02 eV (1.5% of their mean size) and at most 0.08, and 12 shifts at 6 neutral ones by a mean 0.04 eV (6%) and at most 0.15, at a deep defect in silicon. A cutoff of 600 eV with harder PAW files for the light elements moved 20 shifts by a mean 0.01 eV (0.7%). Like atoms' core levels in the perfect cells differ by up to 0.04 eV, and mostly by under 0.01, so a shift of under 0.1 eV means little. Searching 61 defects again, with three times the random moves, found a lower state at 7 of their 183 stable charges (4%).", "notes": ["In our tests on a few gas molecules, the frozen core of this PAW file for Al put two Al 2p shifts a mean 0.15 eV (12%) off all-electron ΔSCF's in PySCF."], "lines": [{"line": "O 1s", "atom": "O1", "which": "the defect's own O", "neighbours_in_r²SCAN": "3 Al at 1.81 to 1.82 Å", "Bader_charge_in_r²SCAN_e": -1.69, "against": "the line of O_N(+1) in the same crystal", "shift_eV": {"r²SCAN": -2.51, "HSE06": -2.52, "PBEsol": -2.43}, "agreement_between_methods": "The three methods agree on the sign. They span 0.09 eV, or 4% of their mean size.", "parts_in_r²SCAN_eV": {"initial_state": -2.82, "screening": 0.31}, "alignment_and_images_included_in_r²SCAN_eV": -1.31, "reference_sites_in_r²SCAN": [{"neighbours": "4 Al at 1.95 to 1.98 Å", "Bader_charge_e": -1.74}]}, {"line": "Al 2p", "atom": "Al4", "which": "the Al whose bonds the defect changes most, or one of several such, which is on or near a site of its own, 1.8 Å from the nearest part of the defect", "neighbours_in_r²SCAN": "1 O at 1.82 Å and 3 N at 1.87 to 1.89 Å", "Bader_charge_in_r²SCAN_e": 2.41, "against": "the line of Al in the perfect crystal", "shift_eV": {"r²SCAN": -0.32, "HSE06": -0.32, "PBEsol": -0.35}, "agreement_between_methods": "The three methods agree on the sign. They span 0.03 eV, or 9% of their mean size.", "parts_in_r²SCAN_eV": {"initial_state": -0.43, "screening": 0.11}, "alignment_and_images_included_in_r²SCAN_eV": -0.88, "reference_sites_in_r²SCAN": [{"neighbours": "4 N at 1.89 to 1.90 Å", "Bader_charge_e": 2.4}]}, {"line": "N 1s", "atom": "N6", "which": "the N whose bonds the defect changes most, or one of several such, which is on or near a site of its own, 2.1 Å from the nearest part of the defect", "neighbours_in_r²SCAN": "3 Al at 1.78 to 1.80 Å", "Bader_charge_in_r²SCAN_e": -2.32, "against": "the line of N in the perfect crystal", "shift_eV": {"r²SCAN": -2.62, "HSE06": -2.65, "PBEsol": -2.52}, "agreement_between_methods": "The three methods agree on the sign. They span 0.13 eV, or 5% of their mean size.", "parts_in_r²SCAN_eV": {"initial_state": -2.53, "screening": -0.09}, "alignment_and_images_included_in_r²SCAN_eV": -0.87, "reference_sites_in_r²SCAN": [{"neighbours": "4 Al at 1.89 to 1.90 Å", "Bader_charge_e": -2.4}]}], "structure_in_r²SCAN": {"shape": "One O lies 0.31 Å from a 4-fold site of N, with 3 Al at 1.81 to 1.82 Å. A 4-fold site of Al is empty, 2.20 Å from the O.", "largest_force_eV_per_Å": 0.03, "triplet_above_the_closed_shell_at_this_structure_and_k_point_eV": 4.45, "nearest_and_most_shifted_atoms": {"columns": "atom, x, y and z (Å from the defect's middle), Bader charge (e), and initial-state shift (eV; Al 2p, N 1s and O 1s) from its own site in the perfect crystal, or for one of the defect's own atoms from its reference", "rows": ["O1 0.000 1.043 -0.346 -1.69 -2.82", "Al2 1.558 1.654 0.343 +2.42 -0.40", "Al3 -1.558 1.654 0.344 +2.42 -0.40", "Al4 0.000 0.743 -2.144 +2.41 -0.43", "N5 -1.712 -2.025 -0.286 -2.32 -2.53", "N6 1.712 -2.026 -0.286 -2.32 -2.53", "N7 0.000 -1.031 2.615 -2.34 -2.24", "N8 -1.561 3.453 -0.241 -2.40 -0.65", "N9 1.561 3.454 -0.242 -2.40 -0.65", "N10 -1.552 1.647 -2.730 -2.40 -0.61", "N11 1.553 1.647 -2.730 -2.40 -0.61", "Al12 -1.548 -1.939 -2.073 +2.39 -1.32", "Al13 1.549 -1.940 -2.073 +2.39 -1.32", "Al14 -1.540 -1.934 2.818 +2.40 -1.23", "Al15 1.540 -1.934 2.818 +2.40 -1.23", "N16 1.542 1.651 2.227 -2.40 -0.63", "Al17 -1.547 -3.694 0.343 +2.40 -1.37", "Al18 1.547 -3.695 0.342 +2.40 -1.36", "Al19 3.078 -1.069 0.346 +2.40 -1.37", "Al20 -3.078 -1.068 0.346 +2.40 -1.37"]}, "references": {"O_N(+1)": "One O lies on a 4-fold site of N, with 4 Al at 1.95 to 1.98 Å."}, "primitive_cell_Å": ["3.1071 0.0000 0.0000", "-1.5536 2.6908 0.0000", "0.0000 0.0000 4.9789"], "supercell_matrix": [[-4, 0, 0], [1, -2, 2], [2, 5, 0]], "nearest_image_Å": 12.4}, "run_times": ["r²SCAN relaxation in VASP, with core levels and a triplet's single point, 2 runs (159 to 160 atoms): 464 to 496 s each on 16 vCPUs (AMD EPYC, Intel Xeon).", "r²SCAN relaxation of the perfect cell in VASP, with core levels (160 atoms): 205 s on 16 vCPUs (AMD EPYC).", "r²SCAN single point in VASP, and its Bader charges in critic2, 3 runs (159 to 160 atoms): 228 to 259 s each on 16 vCPUs (AMD EPYC, Intel Xeon).", "r²SCAN single points without a core hole and with each, in VASP, from a semilocal warm-up, 4 runs (159 to 160 atoms): 252 to 560 s each on 16 vCPUs (AMD EPYC, Intel Xeon).", "HSE06 single point without a core hole, in VASP, from a semilocal warm-up, 3 runs (159 to 160 atoms): 359 to 627 s each on 16 vCPUs (AMD EPYC, Intel Xeon).", "HSE06 single point with a core hole, in VASP, from a semilocal warm-up, 6 runs (159 to 160 atoms): 383 to 829 s each on 16 vCPUs (AMD EPYC, Intel Xeon).", "PBEsol single points without a core hole and with each, in VASP, from a semilocal warm-up, 4 runs (159 to 160 atoms): 89 to 309 s each on 16 vCPUs (AMD EPYC, Intel Xeon).", "PBEsol single point without a core hole, in VASP, from a semilocal warm-up (160 atoms): 59 s on 16 vCPUs (Intel Xeon)."]}